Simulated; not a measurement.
{"formula": "C10H12Co2N2O10", "space_group": "P2_1/c", "property": "effective masses", "method": {"name": "r²SCAN+rVV10 without spin–orbit coupling or phonons, as the bare bands' conductivity masses, averaged over each edge's carriers at 300 K", "program": "The DFT code and BoltzTraP2 26.3.1"}, "notes": ["A carrier's mass is the harmonic mean over directions.", "The distance to the next band is the least at one k-point, among the states within 0.1 eV of the edge.", "The moments are held in their order, which a real crystal may have lost at 300 K. Another order, even of nearly the same energy, can halve or double a heavy mass.", "Values are capped at 50 mₑ. A heavier mass is only rough, and the interpolation's noise can make it far too light.", "The remaining notes are on the crystal's structure and ground state.", "Without a U, the gap in r²SCAN+rVV10 of a compound with moments on an open d shell can be several times too narrow.", "r²SCAN+rVV10 can choose the wrong magnetic order, or give one to a crystal that really has none."], "caution": "Some of these results are doubtful; see the notes after them.", "values": {"electron_mass_mₑ": 21, "electron_masses_by_direction_mₑ": {"along c": 9.9, "normal to the bc plane": 44, "along b": 47}, "electron_density_of_states_mass_mₑ": 9.6, "effective_density_of_conduction_states_at_300_K_per_cm3": 7.4e+20, "distance_to_the_next_conduction_band_of_its_spin_eV": 0.0, "hole_mass_mₑ": "over 50", "hole_masses_by_direction_mₑ": {"along c": 22, "along b": "over 50", "normal to the bc plane": "over 50"}, "hole_density_of_states_mass_mₑ": 18, "effective_density_of_valence_states_at_300_K_per_cm3": 1.9e+21, "distance_to_the_next_valence_band_of_its_spin_eV": 0.0}, "structure": {"cell": {"a": 6.803, "b": 13.994, "c": 9.857, "beta": 131.42}, "sites": [["N", "4e", 0.0997, 0.071, 0.4595], ["H", "4e", 0.0425, 0.5389, 0.5974], ["H", "4e", 0.2008, 0.089, 0.9057], ["H", "4e", 0.2574, 0.6389, 0.1758], ["H", "4e", 0.4361, 0.5118, 0.1052], ["H", "4e", 0.4267, 0.2105, 0.8058], ["H", "4e", 0.359, 0.7056, 0.4767], ["Co", "4e", 0.2649, 0.1885, 0.4222], ["C", "4e", 0.0481, 0.1049, 0.9109], ["C", "4e", 0.1411, 0.5766, 0.0968], ["C", "4e", 0.1842, 0.1564, 0.0884], ["C", "4e", 0.1556, 0.6647, 0.7547], ["C", "4e", 0.2405, 0.5064, 0.0571], ["O", "4e", 0.0942, 0.7471, 0.771], ["O", "4e", 0.1899, 0.1173, 0.2056], ["O", "4e", 0.2917, 0.2364, 0.1121], ["O", "4e", 0.3781, 0.6281, 0.8709], ["O", "4e", 0.4563, 0.194, 0.9155]], "relaxed_in": "r²SCAN+rVV10", "starting_structure": "a measured one from the Crystallography Open Database"}, "ground_state": {"method": "r²SCAN+rVV10", "program": "dft", "energy_above_hull_meV_per_atom": 148, "magnetic_order": "antiferromagnetic"}, "notes_on_the_results": {"notes": ["Holes: 21.8 mₑ along c, 430 along b and 770 normal to the bc plane, with a harmonic mean of 60. Their density-of-states mass, with all bands and valleys, is 18.1 mₑ. At the edge's own wavevector, the next band of its spin lies 0.01 eV lower. Among the states within 0.1 eV of the edge, that vertical distance falls to zero.", "The gap of these bands, 1.56 eV, is well under HSE06's, 3.50, but HSE06 can overstate the gaps of such compounds, so either may be the nearer.", "The magnetic cell is twice as large as the crystal's primitive cell. That folds the bands, so the next band can be the same one, brought from another wavevector.", "The remaining notes are on the crystal's structure and ground state.", "Its volume ends 6% smaller than in the measured structure from which it began."], "on_the_method": {"known_error": "We have no test on magnets or on bands as narrow as its electrons' and holes', whose masses depend strongly on the functional, and whose real carriers often hop as small polarons."}}, "run_times": {"this_property": ["r²SCAN+rVV10 single point with band energies, 6 runs (144 atoms, 32 k-points, spin-polarised): from 2.1 min (bands at 15 k-points) to 10 min (bands at 160 k-points) on 16 vCPUs (AMD EPYC), summing to 42 min.", "BoltzTraP2, band interpolation and Boltzmann transport (144 atoms, 32 bands, 53 irreducible k-points): 3 s on 4 vCPUs (AMD EPYC).", "Together these used 11 vCPU-hours."]}}